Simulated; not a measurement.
{"formula": "BaAu2SnTe4", "space_group": "I222", "property": "Raman spectrum", "method": {"name": "harmonic modes at Γ, from force constants by displacements in r²SCAN+rVV10, and Born charges and Raman tensors by perturbation theory in r²SCAN, with Placzek's formula for a powder's areas at 532 nm and 300 K, off resonance", "program": "The DFT code, with our own scripts for the modes, their symmetries and their areas", "known_error": "In our tests on 40 insulators, half of 110 measured Raman lines were met within 1.4%, and nine in ten within 7%."}, "notes": ["Strongest means of largest area. Widths aren't calculated, and a narrow line may stand taller.", "Only a few kinds of bond are examined in naming a mode's motion, so it may also stretch others.", "Polar modes are given at their transverse frequencies, with only the Raman area that is scattered within about 15 cm⁻¹ of those. Their longitudinal and oblique waves scatter at other frequencies, and are left out of the lines, the total and the shares.", "Stability away from Γ wasn't calculated.", "The values leave out spin–orbit coupling.", "The remaining notes are on the crystal's structure and ground state.", "The ground state's two gaps alone don't show whether spin–orbit coupling has inverted the bands.", "Without spin–orbit coupling, a narrow gap in r²SCAN+rVV10 of a compound of Sb, Te, Hg or Tl can be too wide as well as too narrow."], "caution": "Some of these results are doubtful; see the notes after them.", "structure": {"cell": {"a": 7.363, "b": 8.464, "c": 8.786}, "sites": [["Ba", "2a", 0, 0, 0], ["Au", "4j", 0, 0.5, 0.167], ["Sn", "2c", 0, 0, 0.5], ["Te", "8k", 0.2199, 0.1892, 0.3184]], "relaxed_in": "r²SCAN+rVV10", "starting_structure": "a calculated one from the Alexandria database"}, "values": {"lines_allowed_by_symmetry": 21, "strongest_line_cm-1": null, "strongest_line_percent_of_area": null, "strongest_line_efficiency_1e-9_per_cm_per_sr": null, "total_efficiency_1e-9_per_cm_per_sr": null, "lines": [{"frequency_cm-1": 17, "symmetry": "B2", "area_percent_of_strongest": null, "kinetic_energy_and_motion": "Au 34%, Te 32%, Ba 30%"}, {"frequency_cm-1": 23, "symmetry": "B3", "area_percent_of_strongest": null, "kinetic_energy_and_motion": "Ba 47%, Te 43%"}, {"frequency_cm-1": 35, "symmetry": "B3", "area_percent_of_strongest": null, "kinetic_energy_and_motion": "Au 91%"}, {"frequency_cm-1": 38, "symmetry": "B1", "area_percent_of_strongest": null, "kinetic_energy_and_motion": "Au 64%, Te 18%"}, {"frequency_cm-1": 43, "symmetry": "B2", "area_percent_of_strongest": null, "kinetic_energy_and_motion": "Te 46%, Sn 25%, Ba 16%"}, {"frequency_cm-1": 49, "symmetry": "B2", "area_percent_of_strongest": null, "kinetic_energy_and_motion": "Au 67%, Te 30%"}, {"frequency_cm-1": 61, "symmetry": "B1", "area_percent_of_strongest": null, "kinetic_energy_and_motion": "Te 45%, Ba 29%, Sn 25%"}, {"frequency_cm-1": 67, "symmetry": "A", "area_percent_of_strongest": null, "kinetic_energy_and_motion": "Au 98%"}, {"frequency_cm-1": 73, "symmetry": "B3", "area_percent_of_strongest": null, "kinetic_energy_and_motion": "Te 55%, Sn 32%"}, {"frequency_cm-1": 83, "symmetry": "A", "area_percent_of_strongest": null, "kinetic_energy_and_motion": "Te 98%"}, {"frequency_cm-1": 86, "symmetry": "B3", "area_percent_of_strongest": null, "kinetic_energy_and_motion": "Te 59%, Ba 37%"}, {"frequency_cm-1": 90, "symmetry": "B2", "area_percent_of_strongest": null, "kinetic_energy_and_motion": "Te 58%, Ba 41%"}, {"frequency_cm-1": 106, "symmetry": "B1", "area_percent_of_strongest": null, "kinetic_energy_and_motion": "Te 51%, Ba 46%"}, {"frequency_cm-1": 127, "symmetry": "A", "area_percent_of_strongest": null, "kinetic_energy_and_motion": "Te 100%"}, {"frequency_cm-1": 134, "symmetry": "A", "area_percent_of_strongest": null, "kinetic_energy_and_motion": "Te 100%; stretches Au–Te"}, {"frequency_cm-1": 139, "symmetry": "B1", "area_percent_of_strongest": null, "kinetic_energy_and_motion": "Te 99%; stretches Au–Te"}, {"frequency_cm-1": 174, "symmetry": "B3", "area_percent_of_strongest": null, "kinetic_energy_and_motion": "Te 45%, Au 31%, Sn 23%; stretches Au–Te and Sn–Te"}, {"frequency_cm-1": 178, "symmetry": "B2", "area_percent_of_strongest": null, "kinetic_energy_and_motion": "Au 48%, Te 45%; stretches Au–Te"}, {"frequency_cm-1": 184, "symmetry": "B2", "area_percent_of_strongest": null, "kinetic_energy_and_motion": "Sn 50%, Te 45%; stretches Sn–Te"}, {"frequency_cm-1": 184, "symmetry": "B3", "area_percent_of_strongest": null, "kinetic_energy_and_motion": "Te 48%, Sn 31%, Au 21%; stretches Sn–Te and Au–Te"}, {"frequency_cm-1": 185, "symmetry": "B1", "area_percent_of_strongest": null, "kinetic_energy_and_motion": "Sn 58%, Te 42%; stretches Sn–Te"}], "optical_modes_by_where_symmetry_allows_them": {"Raman": "4A", "Raman and infrared": "5B1 + 6B2 + 6B3"}, "mean_electronic_permittivity": null}, "ground_state": {"method": "r²SCAN+rVV10", "program": "dft", "energy_above_hull_meV_per_atom": 37, "magnetic_order": "none"}, "notes_on_the_results": {"notes": ["Those differ slightly, which adds to the error of any difference between the runs, and can by itself fail a check.", "In r²SCAN+rVV10 the crystal has almost no gap, so any laser would be in resonance.", "In r²SCAN+rVV10 the gap is only 0.09 eV, under our limit of 0.1 eV, below which the response to a field may not be converged.", "In r²SCAN+rVV10 the least direct gap is only 0.09 eV, under our limit of 0.7 eV, below which a response of third order depends strongly on the gap, and may not be converged. So the lines' areas, the permittivity and any longitudinal frequency are unsettled, and nothing that rests on them counts as a value.", "Its lines under 50 cm⁻¹ aren't counted among the strongest, in the shares or in the efficiencies. They lie close to the laser's own line, and their areas go nearly as the inverse square of an unsure frequency. As calculated, and in percent of the strongest line above 50 cm⁻¹, those areas are under 1 at 17, 4 at 23, 7 at 35, 3 at 38, under 1 at 43 and 8 at 49 cm⁻¹.", "By the unsettled areas, the line of largest area above 50 cm⁻¹, at 127 cm⁻¹ and of symmetry A, has an efficiency of 138737 × 10⁻⁹ per cm and steradian, and 65% of the area of all the transverse lines above 50 cm⁻¹. Together, they have 214989 × 10⁻⁹ per cm and steradian.", "In the vibration at 127 cm⁻¹, with the largest move of an atom taken as 0.1 Å, the first-order changes of length include +0.10 Å for Sn–Te (2.78 Å long) and −0.05 to +0.01 Å for Ba–Te (3.61 to 3.70 Å long, and changing most at 3.70).", "With a least direct gap of only 0.09 eV in r²SCAN+rVV10, the Raman strengths are rough, and in our test a gap of 1.2 eV gave ZnO the wrong strongest line. They grow fast as a gap narrows, so any error in the gap shows in them, and a laser of 2.33 eV that is near the real gap, or above it, gives other strengths, by resonance.", "The lowest frequency is too near zero to tell whether the crystal would distort, since for such a vibration a real one under 20 cm⁻¹ can't be told from an imaginary one."]}, "run_times": {"this_property": ["r²SCAN+rVV10 finite-difference Γ-point phonons with their ground state (8 atoms, 7×7×7 k-mesh): 13 min on 16 vCPUs (Intel Xeon).", "r²SCAN+rVV10 finite-difference Γ-point phonons with their ground state, 2 runs (8 atoms): 1.7 min (144 k-points) and 5.3 min (576 k-points) on 16 vCPUs (AMD EPYC).", "r²SCAN DFPT permittivity and Born charges with their ground state (8 atoms, 144 k-points, further k-points of its own for the field's response): 1.9 min on 16 vCPUs (AMD EPYC).", "r²SCAN DFPT Raman tensors and χ⁽²⁾ with their ground state (8 atoms, 4×4×4 k-mesh, 7×7×7 k-mesh for the density and further k-points of its own for the field's response): 38 min on 16 vCPUs (Intel Xeon).", "Together these used 16 vCPU-hours."]}}